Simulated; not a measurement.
{"formula": "IrTe2Cl", "space_group": "R3m", "property": "effective masses", "method": {"name": "r²SCAN+rVV10 without spin–orbit coupling or phonons, as the bare bands' conductivity masses, averaged over each edge's carriers at 300 K", "program": "The DFT code and BoltzTraP2 26.3.1", "known_error": "In our tests against HSE06 with spin–orbit coupling, r²SCAN's mean masses were 8% off for the electrons of 12 semiconductors and 13% off for the holes of nine, which were mostly too light."}, "notes": ["A carrier's mass is the harmonic mean over directions.", "The distance to the next band is the least at one k-point, among the states within 0.1 eV of the edge.", "Spin–orbit coupling on its heavy atoms can change the masses markedly.", "Spin–orbit coupling splits a degenerate valence top, and can make the holes' density-of-states mass lighter.", "Coordinates of k are in the reciprocal axes of the conventional cell.", "The remaining notes are on the crystal's structure and ground state.", "Without spin–orbit coupling, a narrow gap in r²SCAN+rVV10 of a compound of Sb, Te, Hg or Tl can be too wide as well as too narrow.", "With spin–orbit coupling a gap in r²SCAN+rVV10 is usually too narrow, so it needn't be nearer the real one than the gap without."], "caution": "The crystal's structure or ground state is in some doubt; see the notes after the results.", "structure": {"cell": {"a": 4.051, "c": 23.556}, "sites": [["Ir", "3a", 0, 0, 0], ["Te", "3a", 0, 0, 0.2722], ["Te", "3a", 0, 0, 0.7119], ["Cl", "3a", 0, 0, 0.8139]], "relaxed_in": "r²SCAN+rVV10", "starting_structure": "a calculated one from the Alexandria database"}, "values": {"electron_mass_mₑ": 1.1, "electron_masses_by_direction_mₑ": {"in the ab plane": 0.82, "along c": 5.3}, "electron_density_of_states_mass_mₑ": 4.0, "effective_density_of_conduction_states_at_300_K_per_cm3": 2e+20, "conduction_bottom_at": "near k = (0.32, 0.32, 0)", "distance_to_the_next_conduction_band_eV": 1.38, "hole_mass_mₑ": 1.8, "hole_masses_by_direction_mₑ": {"in the ab plane": 1.6, "along c": 2.8}, "hole_density_of_states_mass_mₑ": 3.2, "effective_density_of_valence_states_at_300_K_per_cm3": 1.5e+20, "valence_top_at": "zone-boundary point k = (0, 0, 1.5)", "distance_to_the_next_valence_band_eV": 0.0}, "ground_state": {"method": "r²SCAN+rVV10", "program": "dft", "energy_above_hull_meV_per_atom": 150, "magnetic_order": "none"}, "notes_on_the_results": {"notes": ["Two bands meet at the valence top, to within 5 meV.", "The remaining notes are on the crystal's structure and ground state.", "The crystal's relaxation moved far from the starting structure.", "The crystal's relaxation began in space group Cm with 4 atoms in the primitive cell, and ended within 0.03 Å of the higher symmetry of space group R3m.", "The crystal lies 150 meV per atom above another structure of this formula, one from our own calculations in space group Pca2_1."]}, "run_times": {"this_property": ["r²SCAN+rVV10 single point with band energies, 4 runs (4 atoms, 200 k-points): from 14 s (bands at 1 k-point) to 43 s (bands at 287 k-points) on 4 vCPUs (Intel Xeon), summing to 1.8 min.", "r²SCAN+rVV10 single point with band energies, 2 runs (4 atoms, 200 k-points, bands at 320 k-points): 12 to 16 s each on 16 vCPUs (Intel Xeon).", "BoltzTraP2, band interpolation and Boltzmann transport (4 atoms, 3 bands, 645 irreducible k-points): 9 s on 4 vCPUs (Intel Xeon).", "Together these used 15 vCPU-minutes."]}}